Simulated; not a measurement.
{"formula": "KBeAcF6", "space_group": "P2_1/m", "property": "band gap", "method": {"name": "HSE06, without phonons or spin–orbit coupling, but for the values that name the coupling", "program": "dft"}, "notes": ["The change that spin–orbit coupling makes to the gap is from HSE06 made self-consistent with it."], "values": {"band_gap_eV": 9.16, "gap_type": "direct", "valence_top_at": "Γ", "conduction_bottom_at": "Γ", "least_direct_gap_eV": 9.16, "band_gap_with_spin_orbit_eV": 9.03, "least_direct_gap_with_spin_orbit_eV": 9.03}, "structure": {"cell": {"a": 6.092, "b": 6.482, "c": 7.493, "beta": 111.21}, "sites": [["K", "2e", 0.0692, 0.25, 0.208], ["Be", "2e", 0.7421, 0.25, 0.5], ["Ac", "2e", 0.3865, 0.25, 0.8121], ["F", "2e", 0.4961, 0.25, 0.5161], ["F", "2e", 0.9352, 0.25, 0.7032], ["F", "4f", 0.2281, 0.5613, 0.6156], ["F", "4f", 0.2893, 0.4983, 0.0313]], "relaxed_in": "r²SCAN", "starting_structure": "a guess, made by putting other elements into another crystal's structure, and relaxing or resizing it with learned potentials"}, "ground_state": {"method": "r²SCAN", "program": "dft", "energy_above_hull_meV_per_atom": 35, "band_gap_eV": 7.86, "band_gap_with_spin_orbit_eV": 7.77, "magnetic_order": "none"}, "notes_on_the_results": {"on_the_method": {"known_error": "In our tests on 19 halides to which it gave over 6 eV, HSE06 was 2 eV narrower than the measured gap on average."}}, "run_times": {"this_property": ["HSE06 single point with band energies (18 atoms, 3×3×3 k-mesh, bands at 7 k-points): 32 s on 16 vCPUs (Intel Xeon).", "HSE06 single point (18 atoms, 20 k-points): 21 s on 16 vCPUs (Intel Xeon).", "HSE06+SOC single point (18 atoms, 20 k-points): 6.8 min on 32 vCPUs (Intel Xeon).", "Together these used 3.8 vCPU-hours."]}}